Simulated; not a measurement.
{"formula": "Bi6TaO12", "space_group": "R-3", "property": "magnetic ground state among collinear orders", "method": {"name": "r²SCAN", "program": "dft", "known_error": "On oxides and halides that come out as metals without a U in our tests, it told rightly whether a magnet has a net moment or is an antiferromagnet in 25 of 44, and gave moments to 32 of 38 that have no magnetic order. Its competing phases and elements may have used one too. Put on one zero, their energies agreed within 0.13 meV per atom in nine of ten, but about one magnetic run in fifty ended in another state."}, "notes": ["The values leave out spin–orbit coupling."], "values": {"magnetic_order": "none", "kind_of_order_is_decided_in_this_method": true, "net_moment_μB_per_formula_unit": 0.0}, "structure": {"cell": {"a": 10.335, "c": 9.455}, "sites": [["Bi", "18f", 0.0464, 0.2412, 0.6627], ["Ta", "3a", 0, 0, 0], ["O", "18f", 0.0415, 0.1767, 0.8825], ["O", "18f", 0.0389, 0.2018, 0.3845]], "relaxed_in": "r²SCAN", "starting_structure": "a calculated one from the Alexandria database"}, "ground_state": {"method": "r²SCAN", "program": "dft", "energy_above_hull_meV_per_atom": 48}, "notes_on_the_results": {"notes": ["No lower state came from starting with parallel spins.", "The ground state's Fermi level lies about 0.2 eV below a gap of about 3.3 eV, with 1 hole between them for every 19 atoms."]}}